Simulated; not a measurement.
{"material": "P4/mmm CoPt(100) on I4/mmm La₂BiO₂(101)", "family": "joints between two conductors", "design": {"substrate": "La2BiO2", "film": "CoPt", "fit": 1}, "method": "One abrupt interface between two stoichiometric slabs in vacuum, at 0 K, with the film strained to the substrate. Indices are on the axes of each space group's standard setting. Each crystal was relaxed beforehand in r²SCAN+rVV10 in VASP. The learned potential PET-MAD ranked its faces and endings, and with D3 chose the arrangement, and but for magnetic metals and some other magnets set the film's thinning and inner displacements and each slab's far face, which DFT holds as they are. r²SCAN+rVV10 in our DFT code (PAW, 480 eV, dipole correction) relaxed up to 6 Å on each side of the interface, and the same atoms of each slab alone, for up to three pairs of endings. The values are those of the pair with the highest work of separation less the cost of its two cuts, which is the potential's less what the bare slabs gain in DFT.", "check_against_measurements": {"summary": "The works were compared with published values for 30 pairs. The 6 pairs of solid elements, whose values rest on estimated surface energies, were 0.27 J/m² off (root mean square), but the 24 of a metal on a carbide, nitride or boride, mostly measured as liquid drops and then raised by 28% (the median by which the solid metals' calculated surface energies exceed their liquids' measured surface tensions), were 1.3 J/m² too high on average, and their differences hardly beat predicting none (1.15 against 1.26 J/m²). The work functions of 41 faces, nearly all of elements, were 0.31 eV off, and 0.11 eV too low on average. Works between other compounds, and the distance, are unchecked. About a fifth of the library was added after this comparison: most of its magnets, ordered alloys and semimetals, every crystal of over 24 atoms, and those with Pr, Nd or a noble gas.", "properties": {"work of separation": {"bar": "missed, with an error in a change of 1.18 J/m², against a bar of 0.45 and 1.44 for predicting no change", "least_change_taken_as_resolved": "1.45 J/m²"}, "contact potential": {"bar": "missed, with an error in a change of 0.41 eV, against a bar of 0.30 and 0.82 for predicting no change", "least_change_taken_as_resolved": "0.45 eV"}}}, "warnings": ["Nothing tests how far the two crystals would react in time, or whether this interface could be grown. Other faces, endings or oxygen contents can give very different values."], "substrate": {"formula": "La2BiO2", "space_group": "I4/mmm", "lattice_lengths_A": [4.058, 4.058, 14.129], "face": "(101)", "cells_in_the_ending": 1, "outer_planes_before_relaxing": "Bi, O at 1.0 Å, La at 1.3 Å, La at 2.6 Å", "on_the_relaxed_bare_face": "each element's outermost atom lies at a depth of 0.0 Å for Bi, 0.1 Å for O and 0.3 Å for La", "bare_work_function_eV": 3.41}, "film": {"formula": "CoPt", "space_group": "P4/mmm", "lattice_lengths_A": [2.672, 2.672, 3.711], "face": "(100)", "cells_in_the_ending": 1, "outer_planes_before_relaxing": "Pt, Co at 1.3 Å, Pt at 2.7 Å", "on_the_relaxed_bare_face": "each element's outermost atom lies at a depth of 0.0 Å for Pt and 1.3 Å for Co", "note": "The lattice lengths are the unstrained crystal's, and the bare levels the strained film's.", "bare_work_function_eV": 4.72}, "fit": "6 cells of CoPt(100) on 2 of La₂BiO₂(101), with [01-2] along [1-1-1], in 59.7 Å² and 90 atoms; the film is strained by +4.9% and −4.5% in the plane and −0.3% along its normal", "values": {"work_of_separation_J_per_m2": 2.31, "shortest_distance_across_A": 2.34, "contact_potential_eV": 1.31}, "standard_errors": {"work_of_separation_J_per_m2": 0.17, "contact_potential_eV": 0.13, "shortest_distance_across_A": 0.17}, "definitions": {"work_of_separation_J_per_m2": "The energy to part the interface into two relaxed slabs, with the film still strained.", "shortest_distance_across_A": "The shortest distance between an atom of the substrate and one of the film.", "contact_potential_eV": "The film's work function less the substrate's, on the bare faces that join.", "standard_errors": "Rough allowances for tied endings, a field in a slab, charge in r²SCAN's bands or a semimetal's gap on the k-mesh. They aren't statistical, and leave out the method's own error."}, "search": ["the learned potential PET-MAD, with D3's dispersion, relaxed 32 placings of 4 pairs of endings, and has a work of separation of 2.51 J/m² for this one", "La₂BiO₂ ends, before relaxing and in one cell of its face, in Bi, O at 1.0 Å, La at 1.3 Å, La at 2.6 Å", "CoPt ends, before relaxing and in one cell of its face, in Pt, Co at 1.3 Å, Pt at 2.7 Å", "CoPt's (100) is (110) on the fcc-like axes that are often used for it", "the potential has no spin, and was given Ni in place of Co", "in the search, ferromagnetic CoPt kept its bulk's structure throughout"], "other_endings": ["in the same DFT with CoPt ending in Co, Pt at 1.3 Å, Co at 2.7 Å, which ranks 0.14 J/m² behind: contact potential +1.04 eV and work of separation 1.96 J/m², with a bare work function of 4.45 eV for CoPt and Co–O nearest across (its joined cell's furthest atom, of Co, moved 0.50 Å)", "in the same DFT with La₂BiO₂ ending in O, La at 0.3 Å, La at 1.6 Å, O at 2.0 Å and CoPt ending in Co, Pt at 1.3 Å, Co at 2.7 Å, which ranks 0.44 J/m² behind: contact potential +2.56 eV and work of separation 1.65 J/m², with a bare work function of 1.89 eV for La₂BiO₂, a bare work function of 4.45 eV for CoPt and Co–O nearest across (its joined cell's furthest atom, of O, moved 0.45 Å)", "another pair of endings ties with the first, in this ranking or in the potential's alone, so its values could have come first"], "bonding": "shortest distance across 2.34 Å (Pt–O, the film's atom first); contacts within 1.17 times their covalent radii and 0.7 Å of both atoms' shortest: Pt–O 1.7 per nm² at 2.34 Å, Pt–Bi 11.7 per nm² at 2.62–2.95 Å, Co–Bi 1.7 per nm² at 2.97 Å, Pt–La 6.7 per nm² at 3.00–3.25 Å", "structure": {"cell_A": [[2.029, 7.35, 0.0], [-8.116, 0.0, 0.0], [0.0, 0.0, 38.4]], "symbols": "O La La O Bi O La La O Bi O La La O Bi O La La O Bi O La La O Bi O La La O Bi Co Pt Co Pt Co Pt Co Pt Co Pt Co Pt Co Pt Co Pt Co Pt Co Pt Co Pt Co Pt Co Pt Co Pt Co Pt Co Pt Co Pt Co Pt Co Pt Co Pt Co Pt Co Pt Co Pt Co Pt Co Pt Co Pt Co Pt Co Pt Co Pt Co Pt", "substrate_atoms": 30, "positions_from_the_learned_potential_A": [[-2.03, 6.86, 7.07], [-2.03, 0.54, 7.49], [-2.03, 5.13, 8.75], [-4.06, 6.29, 9.03], [-4.06, 2.42, 9.6], [-2.03, 5.72, 10.97], [-4.06, 6.88, 11.4], [-2.05, 3.91, 12.65], [-4.07, 5.11, 12.88], [-3.81, 1.11, 14.11], [-2.05, 4.59, 14.89], [-4.09, 5.66, 15.23], [-2.03, 3.15, 17.01], [-4.14, 4.02, 16.77], [-1.65, 7.07, 17.66], [-6.09, 6.86, 7.07], [-6.09, 0.54, 7.49], [-6.09, 5.13, 8.75], [-0.0, 6.29, 9.03], [-0.0, 2.42, 9.6], [-6.09, 5.72, 10.97], [-0.0, 6.88, 11.4], [-6.07, 3.86, 12.58], [0.01, 5.02, 12.83], [-0.26, 1.13, 14.11], [-6.06, 4.45, 14.8], [0.04, 5.57, 15.14], [-6.08, 2.87, 16.79], [0.08, 4.0, 16.81], [1.78, 6.94, 17.75], [-3.88, 6.93, 31.33], [-7.43, 1.42, 29.99], [-3.88, 6.93, 28.66], [-7.43, 1.42, 27.33], [-3.88, 6.93, 26.0], [-7.43, 1.42, 24.66], [-3.88, 6.93, 23.33], [-7.43, 1.42, 22.0], [-3.88, 6.93, 20.67], [-7.43, 1.42, 19.34], [-6.25, 3.26, 31.33], [0.34, 5.09, 29.99], [-6.25, 3.26, 28.66], [0.34, 5.09, 27.33], [-6.25, 3.26, 26.0], [0.34, 5.09, 24.66], [-6.25, 3.26, 23.33], [0.34, 5.09, 22.0], [-6.25, 3.26, 20.67], [0.34, 5.09, 19.34], [1.53, 6.93, 31.33], [-2.02, 1.42, 29.99], [1.53, 6.93, 28.66], [-2.02, 1.42, 27.33], [1.53, 6.93, 26.0], [-2.02, 1.42, 24.66], [1.53, 6.93, 23.33], [-2.02, 1.42, 22.0], [1.53, 6.93, 20.67], [-2.02, 1.42, 19.34], [-0.84, 3.26, 31.33], [-2.36, 5.09, 29.99], [-0.84, 3.26, 28.66], [-2.36, 5.09, 27.33], [-0.84, 3.26, 26.0], [-2.36, 5.09, 24.66], [-0.84, 3.26, 23.33], [-2.36, 5.09, 22.0], [-0.84, 3.26, 20.67], [-2.36, 5.09, 19.34], [-1.18, 6.93, 31.33], [-4.73, 1.42, 29.99], [-1.18, 6.93, 28.66], [-4.73, 1.42, 27.33], [-1.18, 6.93, 26.0], [-4.73, 1.42, 24.66], [-1.18, 6.93, 23.33], [-4.73, 1.42, 22.0], [-1.18, 6.93, 20.67], [-4.73, 1.42, 19.34], [-3.54, 3.26, 31.33], [-5.07, 5.09, 29.99], [-3.54, 3.26, 28.66], [-5.07, 5.09, 27.33], [-3.54, 3.26, 26.0], [-5.07, 5.09, 24.66], [-3.54, 3.26, 23.33], [-5.07, 5.09, 22.0], [-3.54, 3.26, 20.67], [-5.07, 5.09, 19.34]], "relaxed_positions_A": [[-2.03, 6.86, 7.07], [-2.03, 0.54, 7.49], [-2.03, 5.13, 8.75], [-4.06, 6.29, 9.03], [-4.06, 2.42, 9.6], [-2.03, 5.72, 10.97], [-4.06, 6.88, 11.4], [-2.03, 3.85, 12.61], [-4.06, 5.04, 12.87], [-4.09, 1.15, 13.97], [-2.02, 4.51, 14.89], [-4.07, 5.65, 15.16], [-2.02, 3.16, 16.96], [-4.14, 4.02, 16.79], [-1.91, 7.17, 17.54], [-6.09, 6.86, 7.07], [-6.09, 0.54, 7.49], [-6.09, 5.13, 8.75], [-0.0, 6.29, 9.03], [-0.0, 2.42, 9.6], [-6.09, 5.72, 10.97], [-0.0, 6.88, 11.4], [-6.09, 3.85, 12.57], [-0.01, 5.04, 12.85], [0.0, 1.16, 14.04], [-6.11, 4.5, 14.81], [0.01, 5.68, 15.13], [-6.1, 2.92, 16.69], [0.08, 4.17, 16.95], [1.94, 6.99, 17.68], [-3.87, 6.91, 31.31], [-7.42, 1.39, 29.98], [-3.87, 6.91, 28.65], [-7.42, 1.39, 27.32], [-3.87, 6.91, 25.98], [-7.42, 1.39, 24.65], [-3.84, 6.91, 23.34], [-7.43, 1.43, 21.99], [-3.89, 6.97, 20.61], [-7.45, 1.56, 19.31], [-6.23, 3.23, 31.31], [0.36, 5.07, 29.98], [-6.23, 3.23, 28.65], [0.36, 5.07, 27.32], [-6.23, 3.23, 25.98], [0.36, 5.07, 24.65], [-6.25, 3.27, 23.33], [0.35, 5.07, 21.87], [-6.24, 3.29, 20.67], [0.39, 4.94, 19.13], [1.54, 6.91, 31.31], [-2.01, 1.39, 29.98], [1.54, 6.91, 28.65], [-2.01, 1.39, 27.32], [1.54, 6.91, 25.98], [-2.01, 1.39, 24.65], [1.53, 6.91, 23.28], [-2.02, 1.4, 21.92], [1.6, 6.86, 20.63], [-2.02, 1.08, 19.13], [-0.82, 3.23, 31.31], [-2.35, 5.07, 29.98], [-0.82, 3.23, 28.65], [-2.35, 5.07, 27.32], [-0.82, 3.23, 25.98], [-2.35, 5.07, 24.65], [-0.81, 3.23, 23.29], [-2.35, 5.0, 22.0], [-0.93, 3.21, 20.54], [-2.31, 5.15, 19.32], [-1.16, 6.91, 31.31], [-4.71, 1.39, 29.98], [-1.16, 6.91, 28.65], [-4.71, 1.39, 27.32], [-1.16, 6.91, 25.98], [-4.71, 1.39, 24.65], [-1.18, 6.9, 23.29], [-4.74, 1.45, 22.0], [-1.21, 6.9, 20.76], [-4.79, 1.55, 19.33], [-3.53, 3.23, 31.31], [-5.05, 5.07, 29.98], [-3.53, 3.23, 28.65], [-5.05, 5.07, 27.32], [-3.53, 3.23, 25.98], [-5.05, 5.07, 24.65], [-3.52, 3.21, 23.36], [-5.04, 5.11, 21.97], [-3.46, 3.22, 20.62], [-4.94, 5.0, 19.27]], "largest_force_eV_per_A": 0.068}, "run_times": ["structure search with the learned potential PET-MAD and D3 (90 atoms): 140 s on 16 vCPUs (Intel Xeon).", "r²SCAN+rVV10 relaxation of a slab in our DFT code, 7 runs (30 to 90 atoms): 68 to 2,899 s each on 16 vCPUs (AMD EPYC, Intel Xeon).", "r²SCAN+rVV10 single point of a slab in our DFT code, 7 runs (30 to 90 atoms): 28 to 1,662 s each on 16 vCPUs (Intel Xeon)."]}